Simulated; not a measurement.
{"formula": "Na2CuCrF7", "space_group": "Pnma", "property": "surface energy and band edges", "of": {"face": "(1 0 1)", "terminations": ["2 F, with F at 0.20 Å, 3 F at 0.37 Å, F at 0.56 Å, NaCr at 1.07 Å, 4 Na at 1.24 Å, NaCr at 1.41 Å, F at 1.92 Å, 3 F at 2.11 Å, F at 2.29 Å, 2 F at 2.48 Å, F at 2.66 Å and 2 F at 3.61 Å beneath it as cut", "F, with 4 F at 0.99 Å beneath it as cut"]}, "method": {"name": "r²SCAN+U (U = 1 eV on Cr) on a slab", "program": "dft"}, "notes": ["The cut parts a slightly buckled plane of atoms, and a face that ends in the whole plane can have very different values.", "The cut breaks 12.2 Na–F (2.22 to 3.06 Å), 4.5 Cu–F (1.91 to 2.19 Å) and 1.1 Cr–F (1.93 Å) bonds per nm², for the two new faces together.", "The slab's two sides differ, so its energy and stress are their means, and any pair of numbers is in the order of the terminations.", "With a U, the d or f electrons at a face may have several states, and no other was sought.", "The slab is bare and stoichiometric. A learned potential (PET-OMat) chose its cut.", "The remaining notes are on the crystal's structure and ground state.", "r²SCAN+U can choose the wrong magnetic order, or give one to a crystal that really has none."], "caution": "Some of these results are doubtful; see the notes after them.", "values": {"mean_surface_energy_J_per_m2": null, "ionisation_energy_eV": null, "electron_affinity_eV": null}, "structure": {"cell": {"a": 10.31, "b": 7.033, "c": 7.535}, "sites": [["Na", "4a", 0, 0, 0], ["Na", "4c", 0.2509, 0.25, 0.2814], ["Cu", "4b", 0, 0, 0.5], ["Cr", "4c", 0.2391, 0.25, 0.7874], ["F", "4c", 0.0035, 0.25, 0.4058], ["F", "4c", 0.1552, 0.25, 0.0167], ["F", "4c", 0.3278, 0.25, 0.5608], ["F", "8d", 0.1223, 0.0494, 0.7333], ["F", "8d", 0.1469, 0.5453, 0.3506]], "relaxed_in": "r²SCAN+U (U = 1 eV on Cr)", "starting_structure": "a calculated one from the Materials Project", "slab": {"atoms": 264, "thickness_A": 18.3, "surface_cell": {"a": 14.07, "b": 14.58, "gamma": 61.1}}}, "ground_state": {"method": "r²SCAN+U", "program": "dft", "energy_above_hull_meV_per_atom": 8, "magnetic_order": "antiferromagnetic"}, "notes_on_the_results": {"notes": ["As cut, the slab has an electric field inside, from a polar cut or from charge that passes between its sides, and it wasn't relaxed. Another termination of this face needn't have one. Such a field tilts a slab's levels, and makes its energy depend on its thickness. So its figures are unreliable, and none is given as a value.", "The remaining notes are on the crystal's structure and ground state.", "In its magnetic order, a distortion shifts atoms by up to 0.02 Å, which is averaged out in the structure that is given.", "The crystal has moments on Cu, which has no U, and in our tests on such compounds the gap in r²SCAN+U was typically a third of HSE06's."], "on_the_method": {"known_error": "None applies, since it gives no value."}}, "run_times": {"this_property": ["The learned potential PET-OMat, first guess at the structure, which DFT may not use (88 atoms): 21 s on 4 vCPUs (AMD EPYC).", "The learned potential PET-OMat, screening and relaxations of candidate slabs, 7 runs: from 12 s (at most 96 atoms) to 16 min (at most 200 atoms, 5 faces) on 16 vCPUs (AMD EPYC), summing to 48 min.", "r²SCAN+U relaxation in a fixed cell, 7 runs (spin-polarised, cell with vacuum): from 3.1 min (88 atoms, 4 k-points, 10 steps) to 36 min (176 atoms, 9 k-points, 6 steps) on 16 vCPUs, summing to 1.8 h.", "r²SCAN+U relaxation in a fixed cell, 5 runs (264 atoms, spin-polarised, cell with vacuum): from 26 min (4 k-points, 7 steps) to 35 min (6 k-points, 6 steps) on 32 vCPUs (Intel Xeon), summing to 2.6 h.", "r²SCAN+U single point, 27 runs (spin-polarised): from 44 s (88 atoms, 4 k-points, cell with vacuum) to 39 min (264 atoms, 6 k-points, cell with vacuum) on 16 vCPUs, summing to 5.2 h.", "r²SCAN+U single point, 3 runs (spin-polarised, cell with vacuum): from 24 min (176 atoms, 36 k-points) to 43 min (264 atoms, 16 k-points) on 32 vCPUs (Intel Xeon), summing to 1.7 h.", "r²SCAN+U single point with band energies, 2 runs (264 atoms, 6 k-points, bands at 14 k-points, spin-polarised, cell with vacuum): 30 to 51 min each on 32 vCPUs (Intel Xeon).", "r²SCAN+U single point with band energies, 6 runs (spin-polarised): from 20 s (88 atoms, 4 k-points, bands at 1 k-point) to 62 min (264 atoms, 4 k-points, bands at 14 k-points, cell with vacuum) on 16 vCPUs, summing to 3.1 h.", "HSE06 single point with band energies (88 atoms, 4 k-points, bands at 2 k-points, spin-polarised): 1.8 min on 32 vCPUs (AMD EPYC).", "HSE06 single point, out of memory, 4 runs (176 atoms, 4 k-points, spin-polarised, cell with vacuum): 67 s to 3.9 min each on 16 vCPUs, summing to 11 min.", "HSE06 single point (88 atoms, 4 k-points, spin-polarised, cell with vacuum): 22 min on 16 vCPUs (Intel Xeon).", "Together these used 363 vCPU-hours.", "These runs were for 9 cuts of its faces together."]}}